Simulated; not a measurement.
{"formula": "Cs3Tl3CaCl8", "space_group": "R-3m", "property": "refractive index and optical absorption", "method": {"name": "r²SCAN+rVV10 by independent particles, moved to HSE06's gap, without excitons, local fields, phonons or spin–orbit coupling", "program": "dft", "known_error": "In our tests on 54 crystals with direct gaps over 1.2 eV, it missed the refractive index measured below the gap by 3% on average, while Abbe numbers were about a quarter too high, and absorption near the edge was often only half the measured."}, "notes": ["If p, d or f levels of Tl form a band edge, spin–orbit coupling mixes them, which can brighten a weak or forbidden transition, though not one that parity forbids, and can shrink the spread between polarisations.", "The onsets share the error of HSE06's gap. In our tests on ten halides of Tl or Pb, HSE06 without spin–orbit coupling missed the measured gap by 0.3 eV on average, either way.", "In our tests on five halides of Tl or Pb, HSE06's gap with the coupling was 0.4 to 1.0 eV narrower than the measured one.", "Coordinates of k are in the reciprocal axes of the conventional cell.", "The remaining notes are on the crystal's structure and ground state.", "Without spin–orbit coupling, the gap in r²SCAN+rVV10 of a halide of Tl or Pb is typically about 10% too narrow.", "With spin–orbit coupling a gap in r²SCAN+rVV10 is usually too narrow, so it needn't be nearer the real one than the gap without."], "caution": "Some of these results are doubtful; see the notes after them.", "values": {"refractive_index_at_long_wavelengths": 1.72, "electronic_permittivity": 2.97, "refractive_index_at_589_nm": 1.76, "refractive_index_at_589_nm_by_polarisation": {"across c": 1.76, "along c": 1.75}, "birefringence_at_long_wavelengths": 0.015, "birefringence_at_589_nm": 0.017, "abbe_number": 29, "onset_of_direct_absorption_at_1_per_μm_eV": 5.04, "onset_above_band_gap_eV": 0.33, "onset_of_direct_absorption_at_10_per_μm_eV": 5.39, "direct_absorption_at_589_nm_per_μm": 0, "efficiency_of_an_ideal_solar_cell_0.5_μm_thick_by_direct_absorption_percent": 0.0}, "structure": {"cell": {"a": 9.07, "c": 23.767}, "sites": [["Cs", "9d", 0.5, 0, 0.5], ["Tl", "9e", 0.5, 0, 0], ["Ca", "3a", 0, 0, 0], ["Cl", "6c", 0, 0, 0.2574], ["Cl", "18h", 0.1441, 0.8559, 0.0662]], "relaxed_in": "r²SCAN+rVV10", "starting_structure": "a calculated one from the Alexandria database"}, "ground_state": {"method": "r²SCAN+rVV10", "program": "dft", "energy_above_hull_meV_per_atom": 62, "magnetic_order": "none"}, "notes_on_the_results": {"notes": ["Every transition is moved up by 0.63 eV, which makes the least direct gap 4.89 eV, as in HSE06. The band gap in HSE06 is 4.71 eV, and without phonons nothing is absorbed between the two.", "The transition across r²SCAN+rVV10's least direct gap, at the zone-boundary point k = (0, 0, 1.5), is weak: its Kane energy 2|p|²/m is 0.03 eV, as a mean over polarisations (0.04 across c and 0.00 along c). That is summed over the 2 transitions within about 0.03 eV of the lowest. The first transition at that point whose mean Kane energy is 1 eV or more lies 0.33 eV higher.", "Some polarisation reaches 1 per μm at 4.99 eV, and at 5.22 eV all of them do, a spread of 0.24 eV. By axis, it is first reached at 5.22 eV across c and 4.99 eV along c.", "Up to 12 eV, the mean ε₂, smoothed by 0.1 eV, has peaks of 4.8 at 7.0 eV and 2.6 at 10.6 eV.", "Spin–orbit coupling, which is left out, narrows the least direct gap by 0.18 eV, and may move the onsets by as much."]}, "run_times": {"this_property": ["HSE06 single point (15 atoms, 2×2×2 k-mesh): 20 s on 16 vCPUs (Intel Xeon).", "r²SCAN+rVV10 single point with independent-particle optics (15 atoms, 3×3×3 k-mesh, 166 bands, k·p interpolation between the k-points): 1.7 min on 4 vCPUs (Intel Xeon).", "r²SCAN+rVV10 single point with independent-particle optics (15 atoms, 3×3×3 k-mesh, 1 k-point for the optics, 49 empty bands): 76 s on 4 vCPUs (Intel Xeon).", "Together these used 17 vCPU-minutes."]}}